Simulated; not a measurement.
{"formula": "CuMg2(PO4)2", "space_group": "P-1", "property": "lattice thermal conductivity", "of": {"temperature_K": 300}, "method": {"name": "the phonons' Boltzmann equation with three-phonon, four-phonon and isotope scattering but none by spins, and wave-like tunnelling between branches, on forces from r²SCAN", "program": "The DFT code, phono3py 4.13 and FourPhonon 1.3, with our own scripts for the force constants", "known_error": "In our test of r²SCAN near 300 K on 44 crystals that are bonded in three dimensions, it lay typically 13% above single crystals' measured values and 50% above polycrystals', and one in ten was off by a factor of 2. None of those was a metal or a magnet, or held hydrogen."}, "notes": ["The conductivity is a mean over directions, for the perfect lattice as it is at 0 K, whether or not that survives to this temperature.", "The force constants were fitted to the forces in 142 randomly displaced supercells, with Born charges found by perturbation theory with PBEsol+U, on the crystal as relaxed in that, with a U of 7 eV on Cu.", "The forces are those of the ferromagnetic state that was calculated, at 0 K. Heat that the spins carry is left out, and so is their scattering of phonons. That scattering would lower the lattice's part, above all where the spins are disordered. In our test at 300 K, MnF₂, MnO and MnTe, and NiO and Fe₂O₃ with a U, came out at 0.7 to 1.4 times their measured conductivities, but Cr₂O₃ at 3.4 times.", "The strongest bonds set the cubic forces' share, which says little of a loosely held atom.", "The carriers' medians are weighted by the heat that each mode carries, and that of the free path needn't be the product of the other two. These medians follow whichever modes still carry the heat, so more scattering can raise them.", "Branches are counted from the lowest at each wavevector.", "The phonons' mesh has 693 wavevectors, and a listed mode's share of the heat is that of all its equivalent wavevectors together. The modes nearest Γ also stand for the longer waves that the mesh misses, so their shares, and those of the lowest frequencies, depend on the mesh.", "Tunnelling between branches is in the conductivity, and is left out of the shares of the heat and of the medians.", "The crystal is taken as perfectly ordered, and any mixing of its elements on one kind of site, as in a solid solution, would usually lower the conductivity, and greatly if their masses differ widely.", "An element's sites are numbered in the order in which the structure lists them.", "The heat capacity and the diffusivity too are the vibrations' alone.", "Wavevectors q are in the reciprocal axes of the conventional cell.", "The remaining notes are on the crystal's structure and ground state.", "r²SCAN can choose the wrong magnetic order, or give one to a crystal that really has none."], "caution": "The crystal's structure or ground state is in some doubt; see the notes after the results.", "values": {"conductivity_W_per_m_K": 12, "conductivity_by_axis_W_per_m_K": {"a": 15, "b": 12, "c": 11}, "principal_conductivities_W_per_m_K": [9.3, 12, 15], "isotopically_pure_conductivity_W_per_m_K": 12, "conductivity_in_100_nm_grains_W_per_m_K": 7.7, "conductivity_by_axis_within_one_100_nm_grain_W_per_m_K": {"a": 9.5, "b": 7.5, "c": 6.9}, "frequency_below_which_heat_is_carried_in_100_nm_grains_cm-1": {"50%": 107, "90%": 238}, "percent_of_heat_by_the_lowest_three_branches_in_100_nm_grains": 62, "lattice_thermal_diffusivity_mm2_per_s": 5.0, "isochoric_heat_capacity_MJ_per_m3_K": 2.45, "heat_carriers": {"median_free_path_nm": 47, "median_speed_km_per_s": 3.3, "median_lifetime_ps": 12, "percent_of_heat_capacity_that_carries_half_the_heat": 1.3}, "frequency_below_which_heat_is_carried_cm-1": {"50%": 82, "90%": 205}, "percent_of_heat_by_frequency_cm-1": {"0 to 50": 23, "50 to 100": 38, "100 to 150": 19, "150 to 200": 9, "200 to 250": 5, "250 to 300": 2, "over 300": 4}, "percent_of_heat_by_branch": {"1": 27, "2": 27, "3": 21, "4": 6, "5": 4, "6": 3, "7 to 39": 12}, "modes_that_carry_the_most_heat": [{"branch": 2, "at": "q = (1/11, 0, 0)", "equivalent_wavevectors": 2, "frequency_cm-1": 28, "speed_km_per_s": 4.1, "lifetime_ps": 110, "percent_of_heat": 2.1}, {"branch": 3, "at": "q = (1/11, 1/9, 0)", "equivalent_wavevectors": 2, "frequency_cm-1": 56, "speed_km_per_s": 6.7, "lifetime_ps": 34, "percent_of_heat": 1.9}, {"branch": 2, "at": "q = (0, 0, 1/7)", "equivalent_wavevectors": 2, "frequency_cm-1": 33, "speed_km_per_s": 4.4, "lifetime_ps": 70, "percent_of_heat": 1.8}, {"branch": 1, "at": "q = (0, 1/9, 0)", "equivalent_wavevectors": 2, "frequency_cm-1": 28, "speed_km_per_s": 3.5, "lifetime_ps": 110, "percent_of_heat": 1.7}, {"branch": 3, "at": "q = (1/11, 0, 0)", "equivalent_wavevectors": 2, "frequency_cm-1": 53, "speed_km_per_s": 7.8, "lifetime_ps": 24, "percent_of_heat": 1.6}, {"branch": 2, "at": "q = (1/11, 1/9, 0)", "equivalent_wavevectors": 2, "frequency_cm-1": 27, "speed_km_per_s": 3.3, "lifetime_ps": 110, "percent_of_heat": 1.5}, {"branch": 1, "at": "q = (0, 0, 1/7)", "equivalent_wavevectors": 2, "frequency_cm-1": 25, "speed_km_per_s": 3.3, "lifetime_ps": 97, "percent_of_heat": 1.4}, {"branch": 3, "at": "q = (0, 1/9, 0)", "equivalent_wavevectors": 2, "frequency_cm-1": 49, "speed_km_per_s": 6.3, "lifetime_ps": 28, "percent_of_heat": 1.4}], "heat_capacity_weighted_anharmonic_linewidth_percent_of_frequency": 1.2, "cubic_forces_at_classical_thermal_displacements_percent_of_harmonic": 14, "four_phonon_percent_of_heat_carrying_phonons_scattering": 5, "tunnelling_percent_of_conductivity": 2}, "structure": {"cell": {"a": 4.836, "b": 5.248, "c": 6.42, "alpha": 71.35, "beta": 86.95, "gamma": 68.59}, "sites": [["Cu", "1a", 0, 0, 0], ["Mg", "2i", 0.2849, 0.2459, 0.3082], ["P", "2i", 0.3604, 0.3538, 0.7745], ["O", "2i", 0.1491, 0.6606, 0.6621], ["O", "2i", 0.2377, 0.2232, -0.0041], ["O", "2i", 0.3312, 0.6402, 0.1724], ["O", "2i", 0.399, 0.1586, 0.6316]], "relaxed_in": "r²SCAN", "starting_structure": "a calculated one from the Open Quantum Materials Database"}, "ground_state": {"method": "r²SCAN", "program": "dft", "energy_above_hull_meV_per_atom": 0, "magnetic_order": "ferromagnetic", "kind_of_order_is_decided_in_this_method": false}, "notes_on_the_results": {"notes": ["The direction of the lowest principal value lies 22° from the normal to a and b.", "The conductivity would be 6% higher without four-phonon scattering, and unchanged in the relaxation-time approximation.", "Our own correction for the longest sound waves, which phono3py's mesh samples poorly, gives 13% of the conductivity.", "The grains' walls are taken to scatter every phonon. The conductivity in grains includes 0.29 W/(m K) of tunnelling, which was calculated again with the walls' scattering added to the modes' widths. The values by axis within one grain include tunnelling.", "By the fitted force constants, the lowest optical mode at Γ is 133 cm⁻¹, with 68% of its kinetic energy on Cu and 22% on O (16% on O1); and the lowest mode of the waves that double the cell, at q = (0, 0, 1/2), is 72 cm⁻¹, with 37% of its kinetic energy on O (13% on O2 and 11% on O3), 29% on Cu, 19% on P and 16% on Mg. A mode can be low because its atoms are heavy, so these shares needn't show which atom is held most loosely.", "A separate calculation of its harmonic spectrum, by frozen waves, found no imaginary mode at its own wavevectors.", "The remaining notes are on the crystal's structure and ground state.", "The magnetic order is undecided, since the lowest states are too close to rank with confidence.", "The gap depends on the order: in r²SCAN and on the same k-points, another state, with opposed spins and no net moment, has a gap that is 0.07 eV wider.", "Without a U, the gap in r²SCAN of a compound with moments on an open d shell can be several times too narrow."]}, "run_times": {"this_property": ["Drawing of randomly displaced supercells: 2 s on 4 vCPUs (AMD EPYC).", "r²SCAN single point, 146 runs (spin-polarised): from 9 s (39 atoms, 12 k-points) to 46 s (65 atoms, 3×3×3 k-mesh) on 16 vCPUs (AMD EPYC), summing to 44 min.", "PBEsol+U single point, 4 runs (13 atoms, spin-polarised): from 9 s (48 k-points, light settings) to 14 s (75 k-points) on 4 vCPUs (AMD EPYC), summing to 45 s.", "PBEsol+U single point (13 atoms, 280 k-points, spin-polarised): 15 s on 16 vCPUs (AMD EPYC).", "PBEsol+U search for the lowest filling of the orbitals, 2 runs (13 atoms, 18 k-points, spin-polarised, light settings): 6 to 8 s each on 4 vCPUs (AMD EPYC).", "PBEsol+U relaxation (13 atoms, 75 k-points, spin-polarised, 6 steps): 13 s on 16 vCPUs (AMD EPYC).", "PBEsol+U single point with band energies, 3 runs (13 atoms, 280 k-points, spin-polarised): from 11 s (bands at 15 k-points) to 23 s (bands at 227 k-points) on 16 vCPUs (AMD EPYC), summing to 54 s.", "PBEsol+U DFPT permittivity and Born charges with their ground state (13 atoms, 120 k-points, further k-points of its own for the field's response, spin-polarised): 34 s on 16 vCPUs (AMD EPYC).", "phono3py and FourPhonon, phonon Boltzmann transport with three-phonon scattering and randomly sampled four-phonon processes, after a fit of force constants to given forces (13 atoms, 693 three-phonon q-points): 9.5 min on 16 vCPUs (AMD EPYC).", "Together these used 15 vCPU-hours."]}}